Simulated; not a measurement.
{"formula": "La2IrAgGa", "space_group": "P2_1/m", "property": "Mössbauer parameters", "of": {"nucleus": "193Ir"}, "method": {"name": "r²SCAN", "program": "dft", "known_error": "These runs use's own PAW data, which differ from the ground state's."}, "notes": ["Spin–orbit coupling is left out, which can move the gradients at and beside Ir. In our tests it moved some heavy elements' by next to nothing, and Bi's in Bi₂Se₃ by over half.", "Where the asymmetry is near 1, the signs and Vzz's axis say little."], "values": {"sites": {"Ir": {"isomer_shift_mm_per_s": 1.99, "quadrupole_splitting_mm_per_s": 5.0, "Vzz_1e21_V_per_m2": 29.4, "asymmetry": 0.81, "Vzz_axis": "at 82° to its shortest bond (to Ga)"}}}, "structure": {"cell": {"a": 7.554, "b": 4.511, "c": 7.782, "beta": 110.62}, "sites": [["La", "2e", 0.1313, 0.25, 0.3479], ["La", "2e", 0.2777, 0.25, 0.9524], ["Ir", "2e", 0.8713, 0.25, 0.8987], ["Ag", "2e", 0.6561, 0.25, 0.3472], ["Ga", "2e", 0.5444, 0.25, 0.6721]], "relaxed_in": "r²SCAN", "starting_structure": "a calculated one from the Alexandria database"}, "ground_state": {"method": "r²SCAN", "program": "dft", "energy_above_hull_meV_per_atom": 75, "magnetic_order": "none"}, "notes_on_the_results": {"notes": ["The parameters are for atoms at rest. Velocities are for the γ ray of 73 keV. The splitting has the sign of eQVzz, for the ground level's tabulated quadrupole moment Q of +751 mb (Stone, IAEA, INDC(NDS)-0833, 2021).", "By Löwdin's projections in the DFT code, Ir's d orbitals hold 8.06 electrons, and dxy + dx²−y² − (dxz + dyz)/2 − dz² is −0.06, with z along the axis of Vzz. These counts move charge from anions to cations, so they compare only between sites with like neighbours, and to about 0.03 electron. A positive imbalance makes Vzz more positive, but uneven p orbitals, which aren't counted, often outweigh it.", "The isomer shift is against Ir metal, from the density at the nucleus by a straight line that is fitted to the measured shifts of 7 sites. So few sites make the known error itself unsure, and five of them are complex ions, which we calculated in salts of our own choice."]}, "run_times": {"this_property": ["r²SCAN single point with electric field gradients (10 atoms, 1,584 k-points): 1.9 min on 16 vCPUs (Intel Xeon).", "r²SCAN single point with electric field gradients on a coarser k-mesh as a check (10 atoms, 792 k-points): 2.6 min on 4 vCPUs (Intel Xeon).", "r²SCAN single point (10 atoms, 378 k-points): 23 s on 16 vCPUs (AMD EPYC).", "Together these used 47 vCPU-minutes."]}}